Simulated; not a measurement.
{"formula": "C4H10Cu2I2N2", "space_group": "C2/c", "property": "Bader charges", "method": {"name": "r²SCAN+rVV10, with Bader's analysis of the density", "program": "our DFT code", "known_error": "In our tests on over 100 crystals, our DFT code's and VASP's mean charges of an element differed by 0.01 e in the median, and by about 0.3 e at most, in perchlorates, where our DFT code's match a calculation with all the electrons."}, "notes": ["Sites are numbered by element in the order of the structure's list, and are given only where an element's atoms differ by 0.05 e or more.", "A Bader charge is not an oxidation state: in a salt it's usually smaller, and in an alloy it also counts how the atoms share the space.", "Our own script averages the atoms' charges, and gives any maximum of the density on a bond between two like atoms of a non-metal or metalloid to those atoms.", "The values leave out spin–orbit coupling.", "The remaining notes are on the crystal's structure and ground state.", "r²SCAN binds monovalent Cu in halides too weakly against divalent Cu and the metal, by 0.3 to 0.5 eV for each Cu atom in our tests against measurement. So it makes the real CuCl, CuBr and CuI unstable, and halides with less Cu too stable.", "r²SCAN+rVV10 puts Cu's and Ag's filled d levels too high, so such a compound's gap is typically 0.6 to 1.1 eV too narrow, and can close."], "caution": "The crystal's structure or ground state is in some doubt; see the notes after the results.", "structure": {"cell": {"a": 8.979, "b": 15.137, "c": 6.935, "beta": 104.13}, "sites": [["N", "8f", 0.1661, 0.1661, 0.4924], ["H", "8f", -0.0224, 0.248, 0.4941], ["H", "8f", 0.1202, 0.3914, 0.5018], ["H", "8f", 0.1331, 0.2559, 0.7051], ["H", "8f", 0.1292, 0.3283, 0.291], ["H", "8f", 0.133, 0.1563, 0.3421], ["Cu", "8f", 0.078, 0.0588, 0.6179], ["C", "8f", 0.1029, 0.2507, 0.5426], ["C", "8f", 0.1646, 0.3303, 0.4535], ["I", "8f", 0.2192, 0.0786, 1.0023]], "relaxed_in": "r²SCAN+rVV10", "starting_structure": "a measured one from the Crystallography Open Database"}, "values": {"mean_charges_e": {"N": -1.09, "H": 0.1, "Cu": 0.41, "C": 0.31, "I": -0.45}, "charges_of_unlike_sites_e": {"H1": 0.03, "H2": 0.05, "H3": 0.03, "H4": 0.02, "H5": 0.38}, "mean_basin_volumes_Å3": {"N": 10.2, "H": 5.9, "Cu": 13.9, "C": 7.6, "I": 43.3}}, "ground_state": {"method": "r²SCAN+rVV10", "program": "our DFT code", "energy_above_hull_meV_per_atom": 152, "magnetic_order": "none"}, "notes_on_the_results": {"notes": ["The remaining notes are on the crystal's structure and ground state.", "Its volume ends 6% smaller than in the measured structure from which it began."]}, "run_times": {"this_property": ["Our DFT code, r²SCAN+rVV10 single point with Bader charges (40 atoms, 96 k-points): 34 s on 16 vCPUs (AMD EPYC)."]}}